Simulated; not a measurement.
{"formula": "Li3MnV(PO4)2F2", "space_group": "P-1", "property": "orbital make-up of the electronic states", "method": {"name": "r²SCAN+U (U = 1.7 eV on Mn and 1 eV on V), with Löwdin's projections of the states", "program": "our DFT code", "known_error": "In our tests on eleven compounds of Cr to Ni, VASP's U, which acts on other orbitals than our DFT code's, gave the d states 1 to 9 points more of the valence edge, in one made the lowest empty state another band's, and moved the d states' centre up by up to 0.4 eV and the anion's p down by up to 0.6 in the five where those were compared, while another choice of orbitals often changes a share by 10 to 60% of itself."}, "notes": ["Our DFT code projects the states on free atoms' orbitals, made orthogonal by Löwdin's method, and our own script averages over energy, so counts and shares are approximate.", "A shell's centre is the mean energy of the middle 80% of its filled states, over all its element's atoms, and its marks are the means around their 10% and 90% points. Its count includes its share of the bonds, so a formally empty shell has one too.", "What a shell has below the lowest energy that is counted, as in the 2s bands of N, O and F, is left out, so its count can be short.", "Energies are from the valence-band top, and states are counted down to −12 eV. A shell may have gaps between its marks, so its centre is a mean and needn't be a level. Weight in a distant band can pull a mark far out, and the centre too.", "The U lowers the filled states of the shell that it acts on and raises the empty ones, so these figures depend on its size.", "The shares of the highest filled and the lowest empty state are means over any states that are degenerate with them. Those within 0.3 eV can differ, since a flatter band nearby can outweigh that state.", "The rest of the states lies in shells that aren't named, such as most elements' outer s, or in no orbital, as between the atoms. Most metals' empty p shells aren't projected on, so their neighbours' counts and shares take in part of that weight.", "The remaining notes are on the crystal's structure and ground state.", "In our tests on oxides, the gap in r²SCAN with a U missed measured ones by 0.5 eV on average, and was about as often too wide as too narrow.", "r²SCAN+U can choose the wrong magnetic order, or give one to a crystal that really has none."], "caution": "The crystal's structure or ground state is in some doubt; see the notes after the results.", "structure": {"cell": {"a": 5.201, "b": 5.344, "c": 7.325, "alpha": 107.56, "beta": 107.47, "gamma": 96.55}, "sites": [["Li", "1a", 0, 0, 0], ["Li", "2i", 0.2467, 0.4088, 0.3534], ["Mn", "1d", 0.5, 0, 0], ["V", "1f", 0.5, 0, 0.5], ["P", "2i", 0.155, 0.3596, 0.739], ["O", "2i", 0.1422, 0.7607, 0.4254], ["O", "2i", 0.1546, 0.6571, 0.8357], ["O", "2i", 0.2169, 0.2167, 0.8919], ["O", "2i", 0.3641, 0.3324, 0.6218], ["F", "2i", 0.3434, 0.085, 0.2439]], "relaxed_in": "r²SCAN+U (U = 1.7 eV on Mn and 1 eV on V)", "starting_structure": "a calculated one from the Alexandria database"}, "values": {"filled_shells": {"Mn 3d": {"electrons_per_atom": 5.2, "centre_eV": -2.12, "lower_mark_eV": -5.5, "upper_mark_eV": -0.3}, "V 3d": {"electrons_per_atom": 3.0, "centre_eV": -2.48, "lower_mark_eV": -6.9, "upper_mark_eV": -0.4}, "P 3p": {"electrons_per_atom": 1.0, "centre_eV": -6.54, "lower_mark_eV": -7.5, "upper_mark_eV": -3.9}, "O 2p": {"electrons_per_atom": 5.1, "centre_eV": -4.29, "lower_mark_eV": -7.7, "upper_mark_eV": -2.1}, "F 2p": {"electrons_per_atom": 5.7, "centre_eV": -5.69, "lower_mark_eV": -6.8, "upper_mark_eV": -4.0}}, "shares_within_0.3_eV_of_the_valence_band_top_percent": {"Mn 3d": 58, "O 2p": 34, "V 3d": 2, "P 3p": 1, "the rest": 5}, "shares_within_0.3_eV_of_the_conduction_band_bottom_percent": {"V 3d": 84, "O 2p": 13, "P 3p": 1, "the rest": 2}, "shares_of_the_highest_filled_state_percent": {"Mn 3d": 57, "O 2p": 36, "P 3p": 1, "the rest": 5}, "shares_of_the_lowest_empty_state_percent": {"V 3d": 88, "O 2p": 8, "P 3p": 1, "the rest": 2}}, "ground_state": {"method": "r²SCAN+U", "program": "our DFT code", "energy_above_hull_meV_per_atom": 36, "magnetic_order": "antiferromagnetic"}, "notes_on_the_results": {"notes": ["The remaining notes are on the crystal's structure and ground state.", "The electrons with a U may settle in several states, and this is the lowest that a search found in this cell."]}, "run_times": {"this_property": ["Our DFT code, r²SCAN+U single point with density of states (34 atoms, 72 k-points, 648-point k-mesh for the density of states, spin-polarised): 6.2 min on 16 vCPUs (Intel Xeon)."]}}